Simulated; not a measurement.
{"formula": "Tl2Pd2US4", "space_group": "C2/m", "property": "relaxed structure and formation energy", "method": {"name": "r²SCAN", "program": "dft", "known_error": "On compounds of Pa to Cm in our tests, with or without rVV10, it missed over 50 measured formation enthalpies by 0.07 to 0.08 eV per atom and 147 volumes by 2.2% on average. Its competing phases and elements may have used any of our builds. Put on one zero, their energies agreed within 0.13 meV per atom in nine of ten, but about one magnetic run in fifty ended in another state."}, "notes": ["The values with spin–orbit coupling rest on a further run, with no atom moved and the spins started along c. All the others leave it out. With Pa to Cm we haven't tested the coupling's effect on the formation energy against measurement, and it can differ much between functionals and between programs.", "The hull is built from a list of measured and predicted phases of these elements, in the same method. Most of those were relaxed by a learned potential and then loosely by DFT, which in a few left the potential's cell as it was.", "In our tests the cohesive energies of 22 transition metals missed by 0.4 eV per atom on average, and a compound carries its elements' errors in proportion.", "In our tests the cohesive energies of Th to Cm missed by up to 1 eV per atom.", "Without spin–orbit coupling, which lowers free atoms of Tl, Pb, Bi and Po, the cohesive energy is too high.", "A label such as S1 counts that element's sites, in the structure's order.", "Our list of phases has no other structure of this formula, so none was compared.", "A partly filled 5f shell has several states in r²SCAN, and a calculation can end in one that is up to 0.1 eV per atom above the lowest, with another gap and another ranking of the magnetic orders. In our tests, r²SCAN's volumes for metals with moments on uranium ran from 4% too small to 7% too large.", "The moments on uranium are the spins alone, without the orbital moment, which opposes the spin and is usually as large or larger. The real moments on uranium, and their order, may be quite different, and in many such metals they vanish.", "Uranium has no stable isotope, so this crystal is radioactive.", "r²SCAN can give a metal moments that are too large, or that the real one lacks, and can choose the wrong order."], "caution": "Some of these results are doubtful; see the notes after them.", "structure": {"cell": {"a": 14.398, "b": 4.021, "c": 7.738, "beta": 110.17}, "sites": [["Tl", "4i", 0.1367, 0, 0.5843], ["Pd", "4i", 0.3057, 0, -0.0358], ["U", "2a", 0, 0, 0], ["S", "4i", 0.1916, 0, 0.1945], ["S", "4i", 0.4781, 0, 0.2132]], "relaxed_in": "r²SCAN", "before_relaxation": {"source": "a calculated one from the Alexandria database", "space_group": "C2/m", "cell": {"a": 14.564, "b": 3.986, "c": 7.695, "beta": 109.65}, "sites": [["Tl", "4i", 0.143, 0, 0.6015], ["Pd", "4i", 0.3225, 0, 0.0117], ["U", "2a", 0, 0, 0], ["S", "4i", 0.1871, 0, 0.1732], ["S", "4i", 0.491, 0, 0.2267]]}}, "values": {"formation_energy_eV_per_atom": -0.873, "energy_above_hull_meV_per_atom": 55, "cohesive_energy_eV_per_atom": 4.17, "band_gap_eV": 0.0, "states_at_fermi_level_per_eV_per_atom": 0.2, "unenhanced_sommerfeld_coefficient_mJ_per_K2_per_mol_of_atoms": 0.47, "density_g_per_cm3": 7.8, "volume_Å3_per_atom": 23.36, "magnetic_order": "antiferromagnetic", "kind_of_order_is_decided_in_this_method": true, "net_moment_μB_per_formula_unit": 0.0, "formation_energy_with_spin_orbit_eV_per_atom": -0.848, "band_gap_with_spin_orbit_eV": 0.0, "states_at_fermi_level_with_spin_orbit_per_eV_per_atom": 0.21, "dimensions_of_bonding": 3, "is_polar": false, "nearest_neighbours_Å": {"Pd–S": 2.36, "U–S": 2.65, "Tl–Pd": 3.1}, "neighbours": {"Tl": "1 Pd at 3.10 Å, 7 S at 3.19 to 3.60 Å and 1 Tl at 3.69 Å", "Pd": "4 S (2 at 2.36, 1 at 2.56 and 1 at 2.81 Å), 2 Pd at 2.74 Å, 1 Tl at 3.10 Å and 2 U at 3.38 Å", "U": "6 S (2 at 2.65 and 4 at 2.69 Å) and 4 Pd at 3.38 Å [US₆ octahedron, angles 83 to 97°]", "S1": "3 Pd (2 at 2.36 and 1 at 2.81 Å, the nearest two 117° apart), 1 U at 2.65 Å and 3 Tl (2 at 3.19 and 1 at 3.37 Å)", "S2": "1 Pd at 2.56 Å, 2 U at 2.69 Å and 2 Tl at 3.32 Å"}, "lowest_mixture_of_other_formulas": [{"formula": "TlPdUS3", "space_group": "Cmcm", "share_of_atoms": 0.424, "formation_energy_eV_per_atom": -1.163, "structure_is_from": "Alexandria"}, {"formula": "Pd3Tl2S2", "space_group": "R-3m", "share_of_atoms": 0.212, "formation_energy_eV_per_atom": -0.422, "structure_is_from": "the Materials Project"}, {"formula": "Tl4US4", "space_group": "C2/m", "share_of_atoms": 0.204, "formation_energy_eV_per_atom": -0.967, "structure_is_from": "Alexandria"}, {"formula": "Pd24U7S32", "space_group": "Im-3", "share_of_atoms": 0.159, "formation_energy_eV_per_atom": -0.929, "structure_is_from": "the Materials Project"}], "energy_above_that_mixture_meV_per_atom": 55}, "notes_on_the_results": {"notes": ["DFT reaches this structure both by itself and after a learned potential has taken the relaxation's first steps. No distortion of lower symmetry was looked for, except any that an order of spins or orbitals brings, so the crystal may be unstable against one.", "The states at the Fermi level are averaged over about 0.1 eV. Its bands overlap so little that this average may be what gives it most of them, so they and the Sommerfeld coefficient are only rough.", "Through its 7 S, Tl shares faces with 3 Tl and 1 U, edges with 4 Tl, 3 Pd and 1 U, and corners with 7 Pd and 6 U. Through its 4 S, Pd shares edges with 3 Tl, 2 Pd and 2 U, and corners with 7 Tl, 2 Pd (Pd–S–Pd 117°) and 1 U. Through its 6 S, U shares faces with 2 Tl, edges with 2 Tl, 4 Pd and 2 U, and corners with 12 Tl and 2 Pd.", "The formation energy is relative to hcp Tl, fcc Pd (ferromagnetic in r²SCAN, unlike the real metal; the moments lower that metal by about 10 meV per Pd atom), α-U and orthorhombic S₈.", "It has no gap, as the valence and conduction bands overlap, by at least 0.09 eV. DFT can miss strong correlation in the 5f bands of uranium, so the real states at the Fermi level may be quite different.", "With spin–orbit coupling it has no gap, as the valence and conduction bands overlap by at least 0.09 eV. Without it there is none, as they overlap by at least 0.09 eV. The two overlaps come from different k-points, so a change in them needn't all be the coupling's.", "Its bands, in r²SCAN, touch or overlap only slightly, and that functional can close a real gap."]}, "run_times": {"relaxation_and_ground_state": ["The learned potential PET-OMat, first guess at the structure, which DFT may not use (9 atoms): 8 s on 4 vCPUs (AMD EPYC).", "r²SCAN single point, 3 runs (9 atoms): from 17 s (160 k-points, light settings) to 23 s (48 k-points, spin-polarised) on 4 vCPUs (Intel Xeon), summing to 61 s.", "r²SCAN single point, 3 runs (18 atoms, spin-polarised, light settings): from 31 s (80 k-points) to 56 s (96 k-points) on 16 vCPUs (Intel Xeon), summing to 2.3 min.", "r²SCAN relaxation, 5 runs (spin-polarised): from 84 s (9 atoms, 80 k-points, 8 steps) to 10 min (18 atoms, 112 k-points, 11 steps) on 16 vCPUs (Intel Xeon), summing to 28 min.", "r²SCAN single point, 4 runs (spin-polarised, light settings): from 27 s (9 atoms, 192 k-points) to 88 s (18 atoms, 80 k-points) on 16 vCPUs (Intel Xeon), summing to 3.0 min.", "r²SCAN single point with band energies, 3 runs (18 atoms, 252 k-points, spin-polarised): from 2.1 min (bands at 314 k-points) to 2.6 min (bands at 74 k-points) on 16 vCPUs (Intel Xeon), summing to 6.8 min.", "r²SCAN single point with density of states (18 atoms, 60 k-points, 480-point k-mesh for the density of states, spin-polarised): 52 s on 16 vCPUs (Intel Xeon).", "r²SCAN+SOC single point with density of states (18 atoms, 60 k-points, 480-point k-mesh for the density of states): 8.3 min on 16 vCPUs (Intel Xeon).", "r²SCAN+SOC single point with band energies (18 atoms, 60 k-points, bands at 15 k-points): 2.0 min on 16 vCPUs (Intel Xeon).", "Together these used 14 vCPU-hours."]}}